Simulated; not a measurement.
{"formula": "ZnSiAs2", "space_group": "I-42d", "property": "the electronic and static permittivities, Born charges and optical vibrations at Γ", "method": {"name": "the dielectric response, starting from the crystal as relaxed in PBEsol", "program": "our DFT code", "run_in": "PBEsol", "as_run": ["Our DFT code calculated the response to a field and the vibrations at Γ by perturbation theory in PBEsol, for the relaxed crystal. The k-mesh may be coarse for the vibrations. It wasn't refined further, since a small error in their forces would change the static permittivity by under 4%."], "by_quantity": ["birefringence: PBEsol, of the electrons alone, at long wavelengths; in size", "refractive index: PBEsol, of the electrons alone, at long wavelengths"], "in_general": "Perturbation theory gives the electronic permittivity and, except in most magnets, the Born charges. Where it can't take the ground state's functional, another stands in. Harmonic vibrations give the ions' part. Against measurements, r²SCAN's electronic permittivity was typically 5% off (HSE06's 2%), at worst 31% high or 66% low, and the top frequency 3%. Across 120 crystals, r²SCAN's static permittivity was typically 4% off below 20, and 21% above. Our DFT code gives the electrons' response and force constants. A repeat uses VASP. Our own scripts take slopes where runs give only forces or Berry phases, impose symmetry and sum rules, find the modes, and apply Gonze and Lee's formulas.", "caveats": ["In our tests r²SCAN's ε∞ was 7% above measurement in GaAs, but 29% in Cu₂O, whose band edge has d states."]}, "caution": "Some of these results are doubtful; see the notes after them.", "values": {"electronic_permittivity": 13.01, "static_permittivity": 14.5, "refractive_index": 3.608, "birefringence": 0.045, "lowest_optical_vibration_at_Γ_in_cm⁻¹": 72, "highest_vibration_at_Γ_without_the_longitudinal_shift_in_cm⁻¹": 390, "highest_vibration_at_Γ_with_the_longitudinal_shift_in_cm⁻¹": 400}, "structure": {"cell": {"a": 5.586, "c": 10.912}, "sites": [["Zn", "4a", 0, 0, 0], ["Si", "4b", 0, 0, 0.5], ["As", "8d", 0.2606, 0.25, 0.125]], "relaxed_in": "PBEsol", "starting_structure": "a calculated one from the Materials Project"}, "notes_on_the_results": {"notes": ["Our DFT code calculated the response to a field and the vibrations at Γ by perturbation theory in PBEsol, for the relaxed crystal. The k-mesh may be coarse for the vibrations. It wasn't refined further, since a small error in their forces would change the static permittivity by under 4%.", "Electronic permittivity ε∞, with the ions held: 12.91 in the plane of a and b and 13.23 along c, with a mean of 13.01. Well below the gap and above the vibrations, the mean gives a refractive index of 3.608, and the birefringence is 0.045, with the higher index for a field along c. In PBEsol, whose gaps are usually too narrow, the least direct gap is only 1.03 eV, so the index and the figures that follow from it may be too large. In our tests r²SCAN's ε∞ was 7% above measurement in GaAs, but 29% in Cu₂O, whose band edge has d states.", "Born charges in e, as means over directions: Zn +1.73, Si +1.82, As −1.77.", "Static permittivity, with the ions free and the cell held: 14.5 in the plane of a and b and 14.7 along c, with a mean of 14.5. Of the 1.53 that the ions add to the mean, 0.45 comes from the vibration at 390 cm⁻¹ (kinetic energy 80% Si and 20% As), 0.28 from that at 205 cm⁻¹ (63% Zn and 31% As) and 0.26 from that at 374 cm⁻¹ (72% Si and 28% As). The polar vibrations' mean frequency, weighted by what each adds and taken over inverse squares, is 248 cm⁻¹. That leaves out those under 125 cm⁻¹, which together add only 0.02.", "Optical vibrations at Γ, without the longitudinal shift, in cm⁻¹: 72* (×2), 105, 106*, 125* (×2), 197, 198, 205* (×2), 219, 234* (×2), 236, 242*, 370* (×2), 374*, 389, 390* (×2). Those marked * are infrared-active. The lowest one's kinetic energy is 48% Zn and 48% As, and the highest one's 80% Si and 20% As. With the field that a long polar wave brings, the highest frequency in any direction is 400 cm⁻¹."], "on_the_method": {"caveats": ["In PBEsol, whose gaps are usually too narrow, the least direct gap is only 1.03 eV, so the index and the figures that follow from it may be too large."]}}, "run_times": {"this_calculation": ["Our DFT code, PBEsol DFPT Γ-point phonons, permittivity and Born charges with their ground state (8 atoms, 147 k-points, 1,560-point non-uniform k-mesh for the field's response in a reduced basis): 6.1 min on 16 vCPUs (Intel Xeon)."]}}